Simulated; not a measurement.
{"material": "perovskite BaTiO₃, as a (001) film at −1% biaxial strain", "wanted": "its permittivity, soft modes and gap, as a capacitor's dielectric", "series": ["perovskite ATiO₃, as a (001) film at −1% biaxial strain: A changes", "perovskite BaTiO₃, as a (001) film under biaxial strain: the strain changes", "perovskite BaMO₃, as a (001) film at −1% biaxial strain: M changes"], "method": "Plane-wave PAW DFT in VASP 6.6.1 (a patched build, r10), at 0 K and without spin, in a neutral periodic cell, Ba₄Ti₄O₁₂. It has a cutoff of 600 eV, mostly the GW potentials, a correction for Pulay stress, and 16 k-points, moved a quarter of a step off Γ. The learned potential PET-MAD searched for distortions from 34 shaken starts, in 2 orientations, and PBEsol relaxed its lowest 2 minima and went on from the lowest. Each functional relaxed the atoms and the lattice itself, and went on downhill wherever a vibration at Γ was unstable, alone or with a strain, whose stiffness was taken from the learned potential. So only distortions with this cell's period were tried. The film is a bulk cell with no surfaces, which can stretch and shear out of its plane. Its strain is counted from the stress-free cell's lattice in the same functional, made cubic at its own volume, and is positive in tension. Force constants are by central differences: along all 57 directions in PBEsol, and along the soft and polar ones (9 in r²SCAN+rVV10 and 12 in the LDA) in the others, with PBEsol's between the rest. Optical permittivities and Born charges are by perturbation theory, which VASP doesn't have for meta-GGAs. So each permittivity that is labelled r²SCAN+rVV10 has that functional's structure and forces, but PBEsol's optical part and Born charges on that structure. For fields of 1 MV/cm, the atoms are relaxed at fixed strain under the field's forces on their zero-field Born charges, with the symmetry that the field leaves. Gaps are on a finer mesh through Γ. A hybrid's is for the r²SCAN+rVV10 structure, as PBEsol's gap there plus the hybrid's change from it on a coarse mesh. The dielectric-dependent hybrid is PBE0 with its share of exact exchange set to 1 over PBEsol's mean optical permittivity there. G₀W₀'s gap is likewise PBEsol's plus its change, from PBEsol's orbitals in the primitive cell, with full-frequency screening and the basis extrapolated from cutoffs of 250 and 400 eV.", "definitions": "Permittivities are relative and at fixed strain, for one domain with classical ions at 0 K, and have no part from moving walls, hopping defects or carriers. a, b and c are the conventional axes of the ideal perovskite structure, as this cell deforms them. Where it shears them, values along a, b and c are along the three perpendicular directions that lie nearest to them. A mean is a third of the trace. A numerical range is for every force constant being 0.1 eV/Å² stiffer or softer, and a permittivity is given as over a value where a direction that carries a dipole is too flat to resolve. The permittivity between two fields is the change in electric displacement over the change in field, each applied to the relaxed cell. An axis's soft mode is the lowest transverse vibration that gives at least a tenth of the ions' permittivity along it, or else the one that gives most. Where several give about a tenth, a slight change in the forces can change which that is. Even with no strain, a film's plane can split equal vibrations, and so their share. A negative frequency is an imaginary one. A polar distortion is one that allows a polarisation which the ions on their ideal sites wouldn't, and may be only a dopant's off-centring. Shifts are from the nearest ideal sites, less the anions' mean shift. Their polarisation has no part from the electrons, and includes that of the atoms that move around a dopant or vacancy, which isn't ferroelectricity. Space groups hold within 0.012 Å, and coordinations are Hoppe's effective ones. A cell's framework is the bonds of the cations on Ti's sites, up to 1.3 times each one's mean length. The cell counts as its phase while it keeps most of the ideal framework's bonds, gains few others, and keeps roughly its shape, so it may be tilted, distorted, or rebuilt around a dopant.", "known_errors": ["Against measurements, where the first method is judged by marks that were set beforehand. In these checks alone, a cell with any polar distortion counts as having a 1/ε of 0, since none of the measured crystals is ferroelectric.", "1/ε of titanates and KTaO₃ at room temperature, in r²SCAN+rVV10, PBEsol and the LDA: 5 values are off by a mean 46%, 61% and 32%, or with signs −43%, −61% and −12% (mark 20%). That misses. Scored again afterwards, with each polar cell's own permittivity: 5 values are off by a mean 36%, 42% and 32%, or with signs −33%, −41% and −12%.", "1/ε of rutile, titanates and BaZrO₃ under 50 K, in r²SCAN+rVV10, PBEsol and the LDA: 6 values are off by a mean 32%, 49% and 31%, or with signs −27%, −49% and −2.7% (mark 20%). That misses.", "1/ε between undoped oxides or their axes, in r²SCAN+rVV10, PBEsol and the LDA: 20 changes are off by 23%, 24% and 26% of their mean size (mark 50%); the sign is right in 20, 20 and 20 of 20 (mark 80%). That passes. Scored again afterwards, with each polar cell's own permittivity: 20 changes are off by 24%, 26% and 26% of their mean size; the sign is right in 20, 19 and 20 of 20.", "Whether a crystal, alloy or strained film is ferroelectric when cold, in r²SCAN+rVV10, PBEsol and the LDA: it's right in 17, 15 and 17 of 19 (mark 80%). That passes.", "Anatase's soft mode under strain, with no measurement on strained rutile, in r²SCAN+rVV10, PBEsol and the LDA: 3 changes are off by 113%, 121% and 62% of their mean size (mark 50%); the sign is right in 3, 3 and 3 of 3 (mark 100%). That misses.", "SrTiO₃'s permittivity between ±1 MV/cm at room temperature, from a fit that is probably extrapolated, and which of two directions in rutile a field lowers more, in r²SCAN+rVV10, PBEsol and the LDA: 1 value is off by 39%, 54% and 17%, or with signs 39%, 54% and 17% (mark 30%); the sign is right in 1, 1 and 1 of 1 (mark 100%). That misses.", "Undoped oxides' soft modes at room temperature, in r²SCAN+rVV10, PBEsol and the LDA: 11 values are off by a mean 17%, 27% and 15%, or with signs −14%, −27% and −9% (mark 15%). That misses.", "Lattice constants from rutile to RuO₂, IrO₂ and SnO₂, in r²SCAN+rVV10, PBEsol and the LDA: 6 changes are off by 10%, 17% and 16% of their mean size (mark 20%); the sign is right in 6, 6 and 6 of 6 (mark 100%). That passes.", "Undoped oxides' lattice constants at room temperature, in r²SCAN+rVV10, PBEsol and the LDA: 12 values are off by a mean 0.2%, 0.3% and 1.2%, or with signs −0.2%, −0.3% and −1.2% (mark 0.5%). That passes.", "Undoped oxides' optical permittivity, which for the first method is PBEsol's on its structure, in r²SCAN+rVV10, PBEsol and the LDA: 7 values are off by a mean 15%, 16% and 15%, or with signs 15%, 16% and 15% (mark 10%). That misses.", "Undoped oxides' gaps, mostly optical ones, in HSE06, the dielectric-dependent hybrid, r²SCAN+rVV10, PBEsol and the LDA: 18 values are off by a mean 8%, 6%, 29%, 42% and 40%, or with signs −2.6%, 3.0%, −29%, −42% and −40% (mark 10%); 11 changes are off by 38%, 20%, 38%, 48% and 43% of their mean size (mark 50%); the sign is right in 10, 11, 10, 9 and 10 of 11 (mark 80%). That passes.", "A ferroelectric cell's permittivity is that of one frozen domain. So a dopant or strain that makes it more polar can lower it here, and yet raise it at room temperature, by bringing the Curie point nearer. No such permittivity has a check against measurements.", "A finer k-mesh moved a soft mode's force constant by up to 0.1 eV/Å² in rutile, anatase and SrTiO₃, which is about 3% of a permittivity of 100, and 30% of one of 1,000. Equivalent axes can differ by as much. Four cases were repeated whole on finer meshes, which moved their gaps by under 1%.", "In the first 63 repeats in Quantum ESPRESSO, with other potentials, PBEsol's 1/ε differed by a median 3%. Soft crystals differed more: KTaO₃'s permittivity was about 330 here and 2,500 there, and BaO's 109 and 75.", "The learned potential slightly favours polar forms. Of the first 135 cells that were searched again from another seed, two ended lower, by 1 and 4 meV per formula unit. "], "doubts": ["Some of these results are doubtful; see the notes after them."], "static_permittivity_normal_to_the_film": {"r²SCAN+rVV10": 29.0, "PBEsol": 32.1, "LDA": 35.0}, "static_permittivity_along_a_b_c": {"r²SCAN+rVV10": [110, 110, 28.9], "PBEsol": [144, 144, 32.0], "LDA": [860, 860, 35.0]}, "mean_static_permittivity": {"r²SCAN+rVV10": 83.1, "PBEsol": 107, "LDA": 580}, "principal_static_permittivities": {"r²SCAN+rVV10": [25.0, 90.6, 134], "PBEsol": [28.4, 119, 173], "LDA": [35.0, 860, 860]}, "optical_permittivity_along_a_b_c": {"PBEsol on the r²SCAN+rVV10 structure": [6.17, 6.17, 5.65], "PBEsol": [6.24, 6.24, 5.71], "LDA": [6.54, 6.54, 5.91]}, "normal to the film": {"static_permittivity's_numerical_range": {"r²SCAN+rVV10": [28.6, 29.4], "PBEsol": [31.6, 32.6], "LDA": [34.6, 35.5]}, "permittivity_between_fields_of_±1_MV_per_cm": {"r²SCAN+rVV10": 29.1, "PBEsol": 32.4, "LDA": 35.2}, "polarisation_gained_in_each_field_uC_per_cm2": {"r²SCAN+rVV10": [2.59, 2.38], "PBEsol": [2.92, 2.64], "LDA": [3.25, 2.81]}, "energy_stored_in_each_field_J_per_cm3": {"r²SCAN+rVV10": [1.31, 1.17], "PBEsol": [1.5, 1.29], "LDA": [1.65, 1.37]}}, "soft_mode_along_a_b_c_per_cm": {"r²SCAN+rVV10": [139, 139, 165], "PBEsol": [123, 123, 145], "LDA": [56, 56, 176]}, "its_share_of_the_ions'_permittivity": {"r²SCAN+rVV10": [0.6, 0.6, 0.31], "PBEsol": [0.6, 0.6, 0.21], "LDA": [1.0, 1.0, 0.28]}, "the_cell's_lowest_and_highest_optical_vibration_per_cm": {"PBEsol": [100, 772]}, "gap_eV": {"r²SCAN+rVV10": 2.46, "PBEsol": 2.03, "LDA": 1.84, "HSE06": 3.57, "dielectric-dependent hybrid": 3.57, "G₀W₀": 4.0}, "dielectric-dependent_hybrid's_share_of_exact_exchange": 0.167, "space_group": {"r²SCAN+rVV10": "Cm, with a polar distortion", "PBEsol": "Cm, with a polar distortion", "LDA": "P4mm, with a polar distortion"}, "a_b_c_A": {"r²SCAN+rVV10": [3.966, 3.966, 4.067], "PBEsol": [3.95, 3.95, 4.051], "LDA": [3.909, 3.909, 4.002]}, "angles_deg": {"r²SCAN+rVV10": [89.9, 89.9, 90.0], "PBEsol": [89.9, 89.9, 90.0], "LDA": [90.0, 90.0, 90.0]}, "volume_per_formula_unit_A3": {"r²SCAN+rVV10": 63.96, "PBEsol": 63.21, "LDA": 61.14}, "mean_polar_shift_of_Ti_along_a_b_c_A": {"r²SCAN+rVV10": [-0.065, -0.065, -0.157], "PBEsol": [-0.057, -0.057, -0.153], "LDA": [0.0, 0.0, -0.131]}, "polarisation_of_the_ions'_shifts_by_formal_charges_uC_per_cm2": {"r²SCAN+rVV10": 23.3, "PBEsol": 22.6, "LDA": 17.7}, "mean_angle_at_the_anions_that_join_octahedra_deg": {"r²SCAN+rVV10": 172.6, "PBEsol": 172.9, "LDA": 175.3}, "as_a_film": {"normal_along_a_b_c": [0.0, 0.0, 1.0], "mean_stress_in_the_plane_GPa": {"r²SCAN+rVV10": -1.2, "PBEsol": -1.2, "LDA": -1.9}, "energy_over_the_stress-free_cell_meV_per_formula_unit": {"r²SCAN+rVV10": 4.4, "PBEsol": 4.4, "LDA": 6.0}}, "what_explains_them_in_r²SCAN+rVV10": {"by_element": {"Ba": {"mean_bond_A": 2.824, "shortest_bond_A": 2.771, "coordination": 11.9, "largest_shift_A": 0.1, "mean_PBEsol_born_charge_along_a_b_c_e": [2.77, 2.77, 2.85]}, "Ti": {"mean_bond_A": 1.952, "shortest_bond_A": 1.844, "coordination": 5.2, "largest_shift_A": 0.18, "mean_PBEsol_born_charge_along_a_b_c_e": [6.63, 6.63, 5.62]}, "O": {"largest_shift_A": 0.04, "mean_PBEsol_born_charge_along_a_b_c_e": [-3.13, -3.13, -2.82]}}, "framework's_bonds": {"ideal": 24, "lost": 0, "new": 0}, "valence_edge": {"over_the_mean_potential_at_the_oxygen_cores_eV": 122.17, "elements'_shares": {"O": 0.99}}, "conduction_edge": {"over_the_mean_potential_at_the_oxygen_cores_eV": 124.63, "elements'_shares": {"Ti": 0.93, "O": 0.06}}}, "changes": {"from": "perovskite BaTiO₃, as a (001) film at 0% biaxial strain", "1000 over the static permittivity normal to the film": {"r²SCAN+rVV10": 13.9, "PBEsol": 13.2, "LDA": 17.5, "methods_agree_on_the_sign": "yes"}, "1000 over the mean static permittivity": {"r²SCAN+rVV10": -8.3, "PBEsol": -8.3, "LDA": -9.4, "methods_agree_on_the_sign": "yes"}, "the permittivity between fields of ±1 MV/cm normal to the film": {"r²SCAN+rVV10": -23.2, "PBEsol": -32.5, "LDA": -224.8, "methods_agree_on_the_sign": "yes"}, "the gap, in eV": {"r²SCAN+rVV10": -0.29, "PBEsol": -0.28, "LDA": -0.29, "HSE06": -0.29, "dielectric-dependent hybrid": -0.3, "methods_agree_on_the_sign": "yes"}}, "r²SCAN+rVV10_structure": {"cell_A": [[3.976, 0.011, 4.067], [-3.955, 0.011, 4.067], [0.0, -7.931, 0.0]], "fractional_positions": {"Ba": "0.9934 0.9968 0.5017; 0.9934 0.9968 0.0017; 0.4934 0.4968 0.5017; 0.4934 0.4968 0.0017", "Ti": "0.9811 0.4924 0.7557; 0.9811 0.4924 0.2557; 0.4811 0.9924 0.7557; 0.4811 0.9924 0.2557", "O": "0.0062 0.5017 0.4960; 0.0062 0.5017 0.9960; 0.2579 0.2500 0.7477; 0.5062 0.0017 0.4960; 0.2579 0.2500 0.2477; 0.5062 0.0017 0.9960; 0.2615 0.7591 0.7488; 0.2615 0.7591 0.2488; 0.7615 0.2591 0.7488; 0.7579 0.7500 0.7477; 0.7615 0.2591 0.2488; 0.7579 0.7500 0.2477"}}, "notes_on_the_results": {"doubts": ["The functionals end in different space groups, which adds to their differences.", "In r²SCAN+rVV10, PBEsol and the LDA the cell is polar, so its permittivity may be a frozen ferroelectric's, and far from that at room temperature."]}, "run_times": ["a search with the learned potential PET-MAD, 2 runs (20 atoms): 78 to 81 s each on 16 vCPUs (AMD EPYC).", "PBEsol relaxation in VASP, 7 runs (20 atoms): 163 to 265 s each on 16 vCPUs (AMD EPYC, Intel Xeon).", "PBEsol forces on displaced atoms in VASP, 4 runs (20 atoms): 767 to 1,267 s each on 16 vCPUs (AMD EPYC, Intel Xeon).", "r²SCAN+rVV10 relaxation in VASP, 2 runs (20 atoms): 628 to 1,070 s each on 16 vCPUs (AMD EPYC).", "PBEsol permittivity and Born charges by perturbation theory in VASP, 3 runs (20 atoms): 708 to 1,120 s each on 16 vCPUs (AMD EPYC, Intel Xeon).", "r²SCAN+rVV10 forces on displaced atoms in VASP, 5 runs (20 atoms): 540 to 859 s each on 16 vCPUs (AMD EPYC, Intel Xeon).", "r²SCAN+rVV10 relaxation under constant forces in VASP, 2 runs (20 atoms): 742 to 757 s each on 16 vCPUs (AMD EPYC, Intel Xeon).", "r²SCAN+rVV10 levels on a fine mesh in VASP (20 atoms): 316 s on 16 vCPUs (AMD EPYC).", "PBEsol relaxation under constant forces in VASP, 2 runs (20 atoms): 219 to 254 s each on 16 vCPUs (AMD EPYC).", "PBEsol levels on a fine mesh in VASP, 3 runs (20 atoms): 168 to 291 s each on 16 vCPUs (AMD EPYC).", "LDA relaxation in VASP, 2 runs (20 atoms): 174 to 581 s each on 16 vCPUs (AMD EPYC, Intel Xeon).", "LDA forces on displaced atoms in VASP, 2 runs (20 atoms): 536 to 547 s each on 16 vCPUs (AMD EPYC).", "LDA permittivity and Born charges by perturbation theory in VASP (20 atoms): 633 s on 16 vCPUs (AMD EPYC).", "LDA relaxation under constant forces in VASP, 2 runs (20 atoms): 131 to 157 s each on 16 vCPUs (AMD EPYC, Intel Xeon).", "LDA levels on a fine mesh in VASP (20 atoms): 159 s on 16 vCPUs (AMD EPYC).", "HSE06 single point in VASP, 2 runs (20 atoms): 410 to 451 s each on 32 vCPUs (AMD EPYC).", "dielectric-dependent hybrid single point in VASP (20 atoms): 352 s on 32 vCPUs (AMD EPYC).", "PBEsol levels corrected by G₀W₀ in VASP (5 atoms): 1,564 s on 32 vCPUs (Intel Xeon)."]}